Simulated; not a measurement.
{"formula": "Bi3NbO7", "space_group": "C222_1", "property": "refractive index and optical absorption", "method": {"name": "r²SCAN by independent particles, moved to HSE06's gap, without excitons, local fields, phonons or spin–orbit coupling", "program": "dft", "known_error": "In our tests on 54 crystals with direct gaps over 1.2 eV, it missed the refractive index measured below the gap by 3% on average, while Abbe numbers were about a quarter too high, and absorption near the edge was often only half the measured."}, "notes": ["If p, d or f levels of Bi form a band edge, spin–orbit coupling mixes them, which can brighten a weak or forbidden transition, though not one that parity forbids, and can shrink the spread between polarisations.", "The onsets share the error of HSE06's gap. In our tests on 25 oxides of early transition metals to which it gave 2 to 4 eV, HSE06 missed the measured gap, mostly an edge of absorption, by 0.4 eV on average, and was usually too wide.", "Coordinates of k are in the reciprocal axes of the conventional cell.", "The remaining notes are on the crystal's structure and ground state.", "With spin–orbit coupling a gap in r²SCAN is usually too narrow, so it needn't be nearer the real one than the gap without."], "caution": "Some of these results are doubtful; see the notes after them.", "values": {"refractive_index_at_long_wavelengths": 2.44, "electronic_permittivity": 5.93, "refractive_index_at_589_nm": 2.56, "refractive_index_at_589_nm_by_polarisation": {"along a": 2.55, "along b": 2.59, "along c": 2.54}, "birefringence_at_long_wavelengths": 0.043, "birefringence_at_589_nm": 0.041, "abbe_number": 15, "onset_of_direct_absorption_at_1_per_μm_eV": 3.23, "onset_above_band_gap_eV": 0.18, "onset_of_direct_absorption_at_10_per_μm_eV": 3.79, "direct_absorption_at_589_nm_per_μm": 0, "efficiency_of_an_ideal_solar_cell_0.5_μm_thick_by_direct_absorption_percent": 2.6}, "structure": {"cell": {"a": 7.881, "b": 10.914, "c": 7.612}, "sites": [["Bi", "4a", 0.049, 0, 0], ["Bi", "8c", 0.2381, 0.2564, 0.7586], ["Nb", "4a", 0.5067, 0, 0], ["O", "4b", 0, 0.1354, 0.25], ["O", "4b", 0, 0.5543, 0.25], ["O", "4b", 0, 0.8622, 0.25], ["O", "8c", 0.1601, 0.3701, 0.0537], ["O", "8c", 0.2039, 0.3849, 0.4616]], "relaxed_in": "r²SCAN", "starting_structure": "a calculated one from the Alexandria database"}, "ground_state": {"method": "r²SCAN", "program": "dft", "energy_above_hull_meV_per_atom": 17, "magnetic_order": "none"}, "notes_on_the_results": {"notes": ["Every transition is moved up by 0.73 eV, which makes the least direct gap 3.16 eV, as in HSE06. The band gap in HSE06 is 3.05 eV, and without phonons nothing is absorbed between the two.", "The transition across r²SCAN's least direct gap, at the zone-boundary point k = (0, 1, 0), is weak: its Kane energy 2|p|²/m is 0.57 eV, as a mean over polarisations (0.00 along a, 0.00 along b and 1.7 along c). The first transition at that point whose mean Kane energy is 1 eV or more lies 0.80 eV higher.", "Some polarisation reaches 1 per μm at 3.17 eV, and at 3.44 eV all of them do, a spread of 0.27 eV. By axis, it is first reached at 3.44 eV along a, 3.43 eV along b and 3.17 eV along c.", "Up to 10 eV, the mean ε₂, smoothed, has a peak of 9.3 at 6.3 eV.", "Sunlight (AM1.5G) offers 1.6 mA/cm² above the band gap of 3.05 eV, of which a film 500 nm thick on a mirror, with no reflection at its front, absorbs 1.0 by direct transitions. With only the radiative loss of a perfect absorber with that gap, a film's efficiency would be 2.6%.", "Spin–orbit coupling, which is left out, narrows the least direct gap by 0.19 eV, and may move the onsets by as much.", "The remaining notes are on the crystal's structure and ground state.", "The crystal lies 17 meV per atom above another structure of this formula, one built by analogy with a form of Sm₃NbO₇, in space group P-1.", "Without spin–orbit coupling, a wide gap in r²SCAN of an oxide of Bi is typically within about 10% of the measured edge of absorption."]}, "run_times": {"this_property": ["HSE06 single point with band energies (22 atoms, 45 k-points, bands at 4 k-points): 62 s on 16 vCPUs (AMD EPYC).", "r²SCAN single point with independent-particle optics, 2 runs (22 atoms, 60 k-points): 38 s (1 k-point for the optics, 43 empty bands) and 11 min (79 empty bands) on 4 vCPUs (AMD EPYC).", "Together these used 63 vCPU-minutes."]}}